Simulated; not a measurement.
{"formula": "MgTe2", "space_group": "Pa-3", "property": "core-level shift in X-ray photoemission", "of": {"line": "Mg 2p", "reference": "magnesium, in space group 194"}, "method": {"name": "r²SCAN without spin–orbit coupling, with a core electron taken out of one atom in a supercell of 24 atoms, and the valence electrons relaxed (ΔSCF). Our own script subtracts the reference crystal's result", "program": "VASP 6.6.1, with our DFT code and pydefect 0.10.1 for a charged supercell's images", "known_error": "In our tests on 31 lines of mostly covalent crystals with a gap and no oxygen or halogen, it missed the measured shifts by 0.3 eV on average, usually too high, and by about 0.9 in diamond, AlN and ZnS, while in ionic oxides most shifts were about 1 eV too high."}, "notes": ["The hole leaves the supercell charged. The screening part includes a correction of +0.27 eV for its periodic images, with the electrons' permittivity of 8.8 that our DFT code gives in r²SCAN.", "Counted from the valence band's top, as the known error's measurements of such crystals are too, a shift tells as much of that top as of the atom's charge. Counted from the Fermi level, as most spectra are, the line would lie higher by up to that top's real distance from the conduction band. The top is r²SCAN's, whose error differs between kinds of state, so a small shift between two crystals with unlike tops may be the functional's.", "If the valence band's top is mainly of the p states of Te, spin–orbit coupling would raise it, and the shift with it, by tenths of an eV.", "A positive shift is a higher binding energy than the reference's. The initial-state part is from the level's depth in the ground state, and the screening part is positive where the hole is screened less well than in the reference. Satellites, vibrations and surfaces are left out.", "The level's depth is from the crystal's own cell, and the screening part from two runs of the supercell with the same settings, with the hole and without. There the hole's atom is a species of its own, and the others may have softer PAW files.", "The reference was calculated at its measured structure.", "The remaining notes are on the crystal's structure and ground state.", "The gap in r²SCAN+rVV10 is typically 20 to 30% too narrow, by our tests."], "values": {"binding_energy_from_the_valence_band_top_eV": 50.1, "binding_energy_shift_eV": 0.6, "initial_state_part_eV": -0.22, "screening_part_eV": 0.81, "counted_from": "the valence band's top", "reference_counted_from": "the Fermi level"}, "structure": {"cell": {"a": 7.044}, "sites": [["Mg", "4a", 0, 0, 0], ["Te", "8c", 0.3868, 0.3868, 0.3868]], "relaxed_in": "r²SCAN+rVV10", "starting_structure": "a measured one from the Crystallography Open Database"}, "ground_state": {"method": "r²SCAN+rVV10", "program": "our DFT code", "energy_above_hull_meV_per_atom": 0, "magnetic_order": "none"}, "run_times": {"this_property": ["Our DFT code, r²SCAN DFPT permittivity and Born charges with their ground state (12 atoms, 54 k-points, 96-point k-mesh for the field's response in a reduced basis): 1.8 min on 16 vCPUs (AMD EPYC).", "pydefect, image-charge correction: 2 s on 4 vCPUs (AMD EPYC).", "Its runs, timed or not, include those on its reference."]}}